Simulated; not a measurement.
{"formula": "NaVO2(IO3)2·H2O", "space_group": "P2_1", "property": "refractive index and optical absorption", "method": {"name": "r²SCAN+rVV10 by independent particles, moved to HSE06's gap, without excitons, local fields, phonons or spin–orbit coupling", "program": "dft", "known_error": "In our tests on 54 crystals with direct gaps over 1.2 eV, it missed the refractive index measured below the gap by 3% on average, while Abbe numbers were about a quarter too high, and absorption near the edge was often only half the measured."}, "notes": ["Local fields would lower the index and the absorption most for light polarised perpendicular to its layers. In our tests on four layered semiconductors, that index less the one within the layers was 0.2 to 0.6 too high, so a large birefringence may be half the real one, and a small one many times too small or of the wrong sign. If p, d or f levels of I form a band edge, spin–orbit coupling mixes them, which can brighten a weak or forbidden transition, though not one that parity forbids.", "The onsets share the error of HSE06's gap. In our tests on 35 oxides of early transition metals to which it gave over 4 eV, HSE06's gap was always wider than the measured one, mostly an edge of absorption, by 1.0 eV on average.", "Coordinates of k are in the reciprocal axes of the conventional cell.", "The remaining notes are on the crystal's structure and ground state.", "In a chromate or an alkali metal's vanadate, the gap in r²SCAN+rVV10 can be too wide, as four were by 15 to 23% in our tests."], "structure": {"cell": {"a": 8.95, "b": 5.05, "c": 9.108, "beta": 111.42}, "sites": [["Na", "2a", 0.0377, 0, 0.3204], ["V", "2a", 0.2731, 0.5226, 0.618], ["H", "2a", 0.1178, 0.7078, 0.0834], ["H", "2a", 0.0308, 0.5224, 0.1634], ["I", "2a", 0.324, 0.9335, 0.9385], ["I", "2a", 0.3729, 0.3537, 0.3113], ["O", "2a", 0.1176, 0.6554, 0.1868], ["O", "2a", 0.1187, 0.7072, 0.5336], ["O", "2a", 0.1227, 0.7998, 0.8806], ["O", "2a", 0.2174, 0.2992, 0.7181], ["O", "2a", 0.2487, 0.1507, 0.1522], ["O", "2a", 0.2558, 0.287, 0.4388], ["O", "2a", 0.3909, 0.7629, 0.7877], ["O", "2a", 0.4242, 0.6938, 0.0888], ["O", "2a", 0.479, 0.5921, 0.5813]], "relaxed_in": "r²SCAN+rVV10", "starting_structure": "a measured one from the Crystallography Open Database"}, "values": {"refractive_index_at_long_wavelengths": 1.98, "electronic_permittivity": 3.93, "refractive_index_at_589_nm": 2.04, "refractive_index_at_589_nm_by_polarisation": {"along b": 1.96, "nearly perpendicular to the bc plane": 2.04, "at 5° from c": 2.11}, "birefringence_at_long_wavelengths": 0.126, "birefringence_at_589_nm": 0.142, "abbe_number": 24, "onset_of_direct_absorption_at_1_per_μm_eV": 4.51, "onset_above_band_gap_eV": 0.09, "onset_of_direct_absorption_at_10_per_μm_eV": 4.57, "direct_absorption_at_589_nm_per_μm": 0, "efficiency_of_an_ideal_solar_cell_0.5_μm_thick_by_direct_absorption_percent": 0.0}, "ground_state": {"method": "r²SCAN+rVV10", "program": "dft", "energy_above_hull_meV_per_atom": 0, "magnetic_order": "none"}, "notes_on_the_results": {"notes": ["Every transition is moved up by 1.12 eV, which makes the least direct gap 4.50 eV, as in HSE06. The band gap in HSE06 is 4.41 eV, and without phonons nothing is absorbed between the two.", "The transition across r²SCAN+rVV10's least direct gap, at the zone-boundary point k = (0.5, 0, 0), is weak: its Kane energy 2|p|²/m is 0.02 eV, as a mean over polarisations. The first transition at that point whose mean Kane energy is 1 eV or more lies 1.21 eV higher. But absorption is strong just above that gap, so the transition across the least direct gap doesn't describe the edge.", "The polarisations' onsets lie close together: their spread, from where one reaches 1 per μm to where all do, is 0.04 eV.", "Up to 12 eV, the mean ε₂, smoothed by 0.1 eV, has peaks of 1.4 at 4.6 eV and 5.9 at 6.5 eV.", "The remaining notes are on the crystal's structure and ground state.", "Its volume ends 6% smaller than in the measured structure from which it began. The calculation leaves out thermal and zero-point expansion."]}, "run_times": {"this_property": ["HSE06 single point with band energies (30 atoms, 18 k-points, bands at 6 k-points): 31 s on 16 vCPUs (AMD EPYC).", "r²SCAN+rVV10 single point with independent-particle optics (30 atoms, 48 k-points, 207 bands, k·p interpolation between the k-points): 36 s on 16 vCPUs (AMD EPYC).", "r²SCAN+rVV10 single point with independent-particle optics (30 atoms, 48 k-points, 1 k-point for the optics, 56 empty bands): 36 s on 16 vCPUs (AMD EPYC).", "Together these used 27 vCPU-minutes."]}}